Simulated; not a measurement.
{"material": "amorphous Hf₀.₇Si₀.₃O₂ on monolayer MoTe₂", "family": "amorphous insulators on monolayer channels", "design": {"channel": "MoTe2", "host": "Hf", "guest": "Si", "share": 0.3, "nitrogen": 0}, "what": "one cell of amorphous Hf₀.₇Si₀.₃O₂", "formula": "Hf24O68Si10", "method": "Quenched from the melt with the learned potential PET-MAD, which also gave the vibrations, and relaxed with its cell in r²SCAN (our DFT code). The gap with vibrations is from one snapshot, so its difference from the gap at rest is noisy. A gap is at Γ. It passes over one filled level for every 20 anions, and up to as many empty ones that are spread over fewer than ten atoms. The optical permittivity is from r²SCAN in VASP.", "check_against_measurements": {"summary": "This method failed its check, against 20 barriers for holes by photoemission on MoS₂ and WS₂ of one or more layers. A change of insulator was 1.31 eV off (root mean square), where 0.5 was allowed and predicting no change gives 1.28. The values were 1.0 eV off, and the worst, one each of TiO₂ and ZnO, 2.5 eV. Three changes of channel on silica were 0.95 eV off, against 0.57. Six conduction edges by internal photoemission were from 0.4 eV too low to 1.4 eV too high. These figures are from before hydrogen was tethered to the anions in the melt. The channel's gap, which the barrier for electrons subtracts, is unchecked, as are the density, the permittivity and the bonds.", "properties": {}}, "caveats": ["By our own rule, a cell is partly crystallised if its cations' strongest Bragg peak is over half a perfect crystal's. Glassy ones have 0.15 to 0.4 of it, and some lie between.", "The hybrid's gaps of these glasses can miss those of real films by about 2 eV either way. Silica's is 9.9 eV against a measured 8.9 (Afanas'ev and Stesmans, 2000)."], "quench_ps": 13.8, "partly_crystallised": false, "density_g_cm3": 6.48, "optical_permittivity_zz": 3.306, "gap_ev": {"r2scan": 4.589, "hse06": 5.678, "dielectric_dependent_pbe0": 6.931, "dielectric_dependent_pbe0_with_vibrations": 7.068}, "cations": {"Hf": {"anions_around": 5.875, "median_bond_angstrom": 2.089}, "Si": {"anions_around": 4.0, "median_bond_angstrom": 1.632}}, "largest_force_left_ev_angstrom": 0.021, "structure_from_learned_potential": {"lattice_angstrom": [[11.358, 0.0, 0.0], [0.0, 11.358, 0.0], [0.0, 0.0, 11.358]], "sites_fractional": [["Hf", 0.9472, 0.199, 0.0738], ["Hf", 0.7168, 0.4279, 0.0526], ["O", 0.1261, 0.5514, 0.339], ["O", 0.5659, 0.3273, 0.0551], ["Si", 0.0532, 0.0255, 0.5865], ["O", 0.8775, 0.4171, 0.7112], ["O", 0.4227, 0.8338, 0.5151], ["Hf", 0.114, 0.9832, 0.1428], ["O", 0.8852, 0.6718, 0.7443], ["O", 0.6164, 0.9142, 0.6839], ["Hf", 0.9982, 0.1522, 0.3736], ["O", 0.7231, 0.7421, 0.0722], ["O", 0.6085, 0.0623, 0.9104], ["Si", 0.6035, 0.6946, 0.1367], ["Si", 0.2657, 0.3644, 0.631], ["Hf", 0.487, 0.6854, 0.4053], ["O", 0.6782, 0.3426, 0.5402], ["O", 0.0478, 0.8229, 0.1879], ["O", 0.2517, 0.6554, 0.1648], ["O", 0.3299, 0.4512, 0.2361], ["Hf", 0.5692, 0.0778, 0.7012], ["O", 0.1451, 0.1733, 0.0884], ["O", 0.1842, 0.7869, 0.443], ["O", 0.2358, 0.673, 0.6706], ["O", 0.1633, 0.4436, 0.5717], ["O", 0.1405, 0.2562, 0.328], ["O", 0.7983, 0.5527, 0.9418], ["O", 0.3014, 0.2206, 0.6051], ["Hf", 0.2011, 0.2091, 0.9153], ["O", 0.922, 0.2897, 0.2636], ["Si", 0.254, 0.5672, 0.274], ["Hf", 0.0072, 0.888, 0.8627], ["O", 0.3975, 0.0178, 0.701], ["Hf", 0.5145, 0.1616, 0.0279], ["Si", 0.7537, 0.0555, 0.8821], ["O", 0.1501, 0.7868, 0.8588], ["O", 0.5447, 0.1224, 0.5399], ["O", 0.3939, 0.242, 0.188], ["O", 0.0191, 0.2637, 0.9142], ["Si", 0.2143, 0.465, 0.8856], ["Hf", 0.1786, 0.6176, 0.5185], ["O", 0.3852, 0.8203, 0.2953], ["O", 0.3813, 0.0727, 0.3609], ["O", 0.9828, 0.9676, 0.4731], ["Hf", 0.347, 0.796, 0.1298], ["O", 0.0778, 0.5019, 0.8776], ["O", 0.7467, 0.1342, 0.7573], ["O", 0.8842, 0.3672, 0.0625], ["O", 0.9686, 0.0748, 0.2078], ["O", 0.5986, 0.7243, 0.2756], ["Hf", 0.9835, 0.4582, 0.2669], ["O", 0.8925, 0.4503, 0.4364], ["Hf", 0.5155, 0.4095, 0.2343], ["Hf", 0.9272, 0.4194, 0.8871], ["O", 0.5448, 0.2593, 0.7206], ["O", 0.1918, 0.1091, 0.7741], ["Hf", 0.8868, 0.7379, 0.1516], ["O", 0.5292, 0.5157, 0.3666], ["O", 0.1518, 0.9793, 0.3221], ["Hf", 0.7842, 0.7179, 0.8753], ["O", 0.2731, 0.9414, 0.0861], ["O", 0.7328, 0.6077, 0.5667], ["O", 0.5263, 0.264, 0.356], ["O", 0.0401, 0.0086, 0.9789], ["O", 0.0463, 0.1609, 0.5502], ["O", 0.2498, 0.3716, 0.9883], ["O", 0.9301, 0.7666, 0.9736], ["Hf", 0.8928, 0.5627, 0.5978], ["Si", 0.2574, 0.71, 0.8071], ["Hf", 0.0254, 0.83, 0.3756], ["O", 0.2404, 0.365, 0.7763], ["O", 0.3637, 0.1571, 0.9516], ["O", 0.6233, 0.4772, 0.7281], ["O", 0.3223, 0.6131, 0.3949], ["O", 0.0103, 0.9625, 0.7037], ["O", 0.5174, 0.6517, 0.5878], ["O", 0.2872, 0.5863, 0.8792], ["O", 0.1028, 0.4264, 0.1493], ["O", 0.631, 0.7018, 0.7692], ["O", 0.7453, 0.3396, 0.8966], ["Hf", 0.7125, 0.3245, 0.7292], ["Hf", 0.7737, 0.3251, 0.3892], ["Hf", 0.3008, 0.9259, 0.416], ["Si", 0.4634, 0.1524, 0.2814], ["O", 0.4985, 0.756, 0.0632], ["O", 0.6982, 0.3778, 0.2339], ["O", 0.008, 0.6672, 0.5133], ["O", 0.3777, 0.7855, 0.8146], ["O", 0.389, 0.4168, 0.5849], ["O", 0.8087, 0.923, 0.863], ["Hf", 0.5092, 0.2921, 0.5441], ["Hf", 0.2198, 0.307, 0.1864], ["O", 0.206, 0.0018, 0.5724], ["O", 0.8869, 0.5711, 0.1813], ["Hf", 0.4844, 0.8102, 0.681], ["O", 0.591, 0.5501, 0.1196], ["Si", 0.6293, 0.6006, 0.6648], ["Si", 0.2792, 0.089, 0.6663], ["O", 0.5444, 0.0851, 0.1853], ["O", 0.8157, 0.1208, 0.9933], ["O", 0.8699, 0.7795, 0.3182], ["O", 0.8323, 0.1726, 0.4276]]}, "structure_after_r2scan": {"lattice_angstrom": [[11.77, 0.441, 0.265], [0.441, 11.161, 0.388], [0.265, 0.388, 11.062]], "sites_fractional": [["Hf", 0.949, 0.171, 0.0226], ["Hf", 0.6985, 0.4112, 0.0487], ["O", 0.1441, 0.5574, 0.3459], ["O", 0.5301, 0.3582, 0.0827], ["Si", 0.0434, 0.0234, 0.5783], ["O", 0.8699, 0.3907, 0.7338], ["O", 0.4081, 0.8309, 0.5138], ["Hf", 0.119, 0.9801, 0.1504], ["O", 0.9063, 0.6175, 0.7745], ["O", 0.5882, 0.9439, 0.7041], ["Hf", 0.9966, 0.1592, 0.3561], ["O", 0.7393, 0.74, 0.0802], ["O", 0.6128, 0.0572, 0.9196], ["Si", 0.6161, 0.7042, 0.14], ["Si", 0.2325, 0.3602, 0.6321], ["Hf", 0.4853, 0.6875, 0.4146], ["O", 0.6793, 0.3421, 0.5438], ["O", 0.0484, 0.8225, 0.2096], ["O", 0.2809, 0.6519, 0.153], ["O", 0.3343, 0.4351, 0.2473], ["Hf", 0.5185, 0.1064, 0.7335], ["O", 0.1605, 0.1656, 0.0852], ["O", 0.1776, 0.7907, 0.4367], ["O", 0.2516, 0.6709, 0.6669], ["O", 0.1219, 0.4526, 0.5966], ["O", 0.1265, 0.2806, 0.3265], ["O", 0.7839, 0.5398, 0.9537], ["O", 0.2511, 0.2172, 0.6086], ["Hf", 0.2243, 0.1955, 0.914], ["O", 0.9225, 0.3141, 0.2646], ["Si", 0.2671, 0.5649, 0.2728], ["Hf", 0.0159, 0.8854, 0.8676], ["O", 0.3768, 0.0082, 0.6875], ["Hf", 0.5268, 0.1916, 0.0161], ["Si", 0.7429, 0.0424, 0.8563], ["O", 0.1592, 0.7857, 0.8531], ["O", 0.5009, 0.1594, 0.5611], ["O", 0.3817, 0.2016, 0.1624], ["O", 0.0433, 0.2697, 0.903], ["Si", 0.2166, 0.4583, 0.8932], ["Hf", 0.1923, 0.6197, 0.5194], ["O", 0.3779, 0.8233, 0.2813], ["O", 0.4028, 0.0553, 0.3596], ["O", 0.9863, 0.9658, 0.4653], ["Hf", 0.3618, 0.7975, 0.1104], ["O", 0.0856, 0.5051, 0.8928], ["O", 0.7164, 0.1329, 0.7344], ["O", 0.861, 0.3339, 0.0293], ["O", 0.9692, 0.0862, 0.1922], ["O", 0.5981, 0.7235, 0.284], ["Hf", 0.0174, 0.4499, 0.2863], ["O", 0.9058, 0.4425, 0.4523], ["Hf", 0.5168, 0.4253, 0.2481], ["Hf", 0.9354, 0.4397, 0.888], ["O", 0.5298, 0.2961, 0.7221], ["O", 0.1857, 0.0825, 0.7939], ["Hf", 0.8961, 0.7406, 0.1612], ["O", 0.5294, 0.5028, 0.4065], ["O", 0.1622, 0.0219, 0.3135], ["Hf", 0.7953, 0.7152, 0.8807], ["O", 0.2654, 0.9358, 0.0617], ["O", 0.7701, 0.6106, 0.5783], ["O", 0.4993, 0.2665, 0.3456], ["O", 0.041, 0.0017, 0.9839], ["O", 0.0295, 0.1624, 0.5393], ["O", 0.2653, 0.355, 0.992], ["O", 0.9394, 0.7604, 0.9745], ["Hf", 0.9204, 0.5312, 0.6042], ["Si", 0.2681, 0.7025, 0.8054], ["Hf", 0.0046, 0.8081, 0.3968], ["O", 0.238, 0.3597, 0.7818], ["O", 0.4006, 0.1588, 0.896], ["O", 0.6351, 0.4933, 0.7369], ["O", 0.3317, 0.6149, 0.3886], ["O", 0.9989, 0.9602, 0.7023], ["O", 0.5526, 0.6784, 0.5871], ["O", 0.2914, 0.5727, 0.8817], ["O", 0.1232, 0.446, 0.145], ["O", 0.661, 0.7171, 0.7714], ["O", 0.6635, 0.2955, 0.9216], ["Hf", 0.6996, 0.3224, 0.7357], ["Hf", 0.7842, 0.3354, 0.3895], ["Hf", 0.2937, 0.9299, 0.4036], ["Si", 0.4686, 0.1484, 0.2711], ["O", 0.5225, 0.7828, 0.0602], ["O", 0.692, 0.3704, 0.2375], ["O", 0.0157, 0.6647, 0.5245], ["O", 0.3831, 0.771, 0.8175], ["O", 0.341, 0.4208, 0.5653], ["O", 0.802, 0.9051, 0.845], ["Hf", 0.5046, 0.3303, 0.5406], ["Hf", 0.2271, 0.3029, 0.1785], ["O", 0.1907, 0.9959, 0.5719], ["O", 0.9171, 0.5737, 0.1981], ["Hf", 0.4798, 0.8329, 0.6787], ["O", 0.5962, 0.562, 0.1276], ["Si", 0.6593, 0.6189, 0.6691], ["Si", 0.2533, 0.0777, 0.6654], ["O", 0.5729, 0.1077, 0.1771], ["O", 0.8317, 0.104, 0.937], ["O", 0.859, 0.7846, 0.3276], ["O", 0.833, 0.1719, 0.4178]]}, "run_times": ["r²SCAN and HSE06 on the channel in our DFT code, 2 runs (3 to 12 atoms): 17 to 235 s each on 16 vCPUs (AMD EPYC, Intel Xeon).", "melt, quench and vibrations of the glass with PET-MAD, 6 runs (102 atoms): 1,969 to 2,621 s each on 4 vCPUs (AMD EPYC).", "r²SCAN relaxation of the glass in our DFT code, 6 runs (102 atoms): 174 to 953 s each on 16 vCPUs (AMD EPYC, Intel Xeon).", "levels of the glass in our DFT code, once with HSE06 and twice with dielectric-dependent PBE0, 6 runs (102 atoms): 341 to 704 s each on 16 vCPUs (AMD EPYC, Intel Xeon).", "melt and quench of the film with PET-MAD, 16 runs (153 atoms): 991 to 2,753 s each on 4 vCPUs (AMD EPYC, Intel Xeon).", "relaxation of the sheet on the film with PET-MAD and D3, 16 runs (189 atoms): 344 to 737 s each on 4 vCPUs (AMD EPYC, Intel Xeon).", "r²SCAN+rVV10 relaxation of the stack in our DFT code, 16 runs (189 atoms): 135 to 258 s each on 16 vCPUs (AMD EPYC, Intel Xeon)."]}